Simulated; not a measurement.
{"formula": "LiH", "space_group": "Fm-3m", "property": "the band gap in the modified Becke–Johnson potential, a semilocal stand-in for a hybrid", "method": {"name": "the mBJ potential, starting from the crystal as relaxed in r²SCAN", "program": "VASP 6.6.1", "run_in": "mBJ", "in_general": "Tran and Blaha's potential (2009) is made for gaps. It is self-consistent on the ground state's structure and magnetic order, without spin–orbit coupling. In our tests against measured gaps, it erred by 0.2 eV without bias for 29 common s–p semiconductors, where r²SCAN was 0.55 too low. mBJ averaged 0.7 too low for wide-gap insulators, 0.4 for empty d shells and 1.3 for copper(I). Open d shells can be far off. VASP gives the potential and its levels, and our own scripts find the band edges.", "caveats": ["The authors of mBJ fitted its two parameters to the measured band gaps of 23 solids, and this crystal may have been among them."]}, "structure": {"cell": {"a": 4.006}, "sites": [["Li", "4a", 0, 0, 0], ["H", "4b", 0.5, 0.5, 0.5]], "relaxed_in": "r²SCAN", "starting_structure": "a measured one, of the deuterated compound, from the Crystallography Open Database"}, "values": {"band_gap_in_mBJ_in_eV": 5.07, "excess_of_the_least_direct_gap_over_the_band_gap_in_mBJ_in_eV": 0}, "notes_on_the_results": {"notes": ["Band gap in mBJ, by VASP, on the structure that r²SCAN gave: 5.07 eV, direct, at X.", "The potential's strength c, which follows from the cell's mean of |∇ρ|/ρ, is 1.24. Becke and Johnson's own potential has c = 1.", "Band gap in r²SCAN itself, by our DFT code in the ground state: 3.63 eV, direct, at X."]}, "run_times": {"this_calculation": ["VASP, mBJ ground state and band-edge search (2 atoms, 8×8×8 k-mesh): 22 s on 16 vCPUs (AMD EPYC)."]}}